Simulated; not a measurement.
{"what": "the Fe 2p and O 1s XPS lines at a defect", "defect": "Fe in place of In", "passivant": "H", "place": "3.7 Å into the bixbyite In₂O₃ from interface 1, bixbyite In₂O₃(001) under amorphous Al₂O₃", "stack": "amorphous Al₂O₃ on bixbyite In₂O₃(001)", "model": "The clean cell has 230 atoms and is 10.2 × 10.2 Å in the plane. It repeats 15 Å of bixbyite In₂O₃ and 12 Å of amorphous Al₂O₃, with no vacuum. The periodic stack has 15 Å of bixbyite In₂O₃(001), at its own lattice, and 12 Å of amorphous Al₂O₃, with two abrupt interfaces and no hydrogen. The glass was melted and quenched between the crystal's faces, with springs to keep the crystal whole, on the learned potential NEP89, and then annealed on the learned potential PET-MAD, while a restraint kept the layers from polarising along the normal. This one was chosen from 8 that r²SCAN relaxed, by their energies, gaps, built-in fields and odd coordinations. r²SCAN aged it by keeping whichever of 140 local disturbances lowered it, and relaxed its atoms and its period. It is one model of many possible local structures. The disorder of so small a cell leaves a built-in field of about 0.5 V/nm in the film, in HSE06, which shifts its levels with depth.", "method": "XPS binding energies by ΔSCF in VASP 6.6.1, with plane waves to 420 eV and PAW potentials, in the screened hybrid HSE06, the meta-GGA r²SCAN and the GGA PBEsol, each self-consistent. A binding energy is the total energy with one core electron taken from one atom, less the ground state's, with the atoms held. The valence electrons relax about the hole. The hole is spherical and has no spin, and the other core electrons are frozen, so there are no multiplets, spin–orbit splittings, satellites or widths. The structures were relaxed beforehand in our DFT code's HSE06. The runs have the one k-point (¼, ¼, ¼). The electron leaves the cell, and the hole's periodic images are removed by this study's own solution of Komsa and Pasquarello's model, with the layers' calculated optical permittivities. That leaves a lone hole at its nearest interface, with the thick layer on each side going on for ever, and with any layer of under 8.5 Å between them as it is. No layer has free carriers. The defect has the lowest form that a search found near its site, from starts that were built by rule or proposed by learned potentials. It's named as it was built, and its bonds show what it became. Only a few of the added and near atoms have a hole. Most near ones were picked for a bond to an added atom or for the largest change of their potential in our DFT code, so they aren't typical. Each charge has the spin that a search for lower electronic states found in our DFT code, and keeps it with the hole. Of the charges that stayed at the defect, those given are up to three that HSE06 has lowest as the Fermi level crosses the upper half of the gap of bixbyite In₂O₃, with the one at its top, and the neutral one of a bare O vacancy. None under −4 was tried, and those over +4 only for some impurities and added protons. The defect's own images are removed by that model too, with static permittivities, and its cell is lined up with the clean stack at the far atoms. The PAW files are Al_GW, Fe_pv, H, In_d and O. VASP's warning from BRMIX comes once, as a charged cell's run starts from neutral atoms' densities, and is harmless there. Where mixing didn't settle, a run went on by direct minimisation, and any error from FEXCP is that first try's.", "known_errors": "Against measurements, this study's HSE06 values (r²SCAN's at metals) were off on average by 0.32 eV (28.4%) in 55 shifts of atoms at interfaces or defects (with the right sign in 50 of the 51 of 0.3 eV or more), 0.33 eV (12.1%) in 16 shifts between layers (with the right sign in 16 of the 16 of 0.3 eV or more) and 0.42 eV (42% of a typical shift of 1 eV) in 38 lines counted from another element's or from a metal's Fermi level. Our marks are 25% with nine right signs in ten for each of the first two groups, and 0.5 eV for the third. By those, the first misses. Without GeO₂'s values, whose miss led us to change Ge's PAW file, the first group was 0.29 eV (26.6%) off, and the first misses. 49 more measured values have no calculated one. A measured peak's assignment to a bonding is itself often inferred, and some were measured on another shell, as Ga's and Ge's 3d. Of the shifts in the first two groups, O's 12 were 0.50 eV (32.1%) off. As a test of the frozen core, HSE06's shifts between gas molecules were set against all-electron ΔSCF in PySCF: Fe 2p wasn't tested; O 1s was, on average over 15 shifts, 0.02 eV (1%) off. In r²SCAN, a cell of twice the area moved six shifts in three clean stacks by up to 0.04 eV (4% of a shift of 1 eV), and a 4 × 4 mesh of k-points by up to 0.01. A shift between two layers includes this model's interface dipole. Its error can only be judged from the band offsets, which have the functional's own error too. Over this study's defects the size checks average 0.02, 0.03 and 0.07 eV at charges 0, ±1 and ±2 (about 9, 3 and 6% of the initial-state changes), though far-reaching forms have none. At ±3 and ±4, where few have one, the correction for the defect's images averages 0.4 eV (25%). No higher charge has one, so those are the least sure. ", "notes": ["An unpaired electron splits the lines of the atoms that it lies on, and the values are of the mean.", "No value is given where it wasn't run, as r²SCAN's hole had drawn electrons into an empty level. That is so in HSE06 for Fe231 in charge +1.", "No value is given where the hole pulls an empty level under the filled ones, and draws electrons into it, which sudden photoemission need not do. That is so in r²SCAN and PBEsol for Fe231 in charge +1, and in PBEsol for O82 in charge +1 and O67 in charge +1."], "conventions": "A shift is positive where the binding energy is higher, and counts from a layer's mean line in the clean stack: O 1s from that of the bixbyite In₂O₃. A mean line is that of the layer's regular inner atoms, with their mean initial state and the mean screening of up to three of them. A shift's initial-state part is that of the core's Kohn–Sham level in the ground state, and its final-state part is the rest, which comes from how the hole is screened. Each binding energy is calculated as a difference from the same line in a gas, and put on an absolute scale by the measured O 1s at 539.9 eV in H₂O (as given in Huang, J. Chem. Theory Comput., 20, 7990, 2024). A shift uses no measured value. The valence edge of bixbyite In₂O₃ is its bulk's, at the layer's middle in the clean stack, in each functional's own bands, and a crystal's includes spin–orbit coupling. Its distance from this cell's last filled level is our DFT code's, with r²SCAN's for PBEsol. A measurement from the Fermi level is higher by that level's height over the edge. An IAO charge is an atom's charge in our DFT code's intrinsic atomic orbitals, in HSE06, without the hole. Atoms keep their numbers in the clean stack. A depth counts from the plane that divides two layers, which an interface's own atoms can lie on either side of. Interface 1 is bixbyite In₂O₃(001) under amorphous Al₂O₃. Interface 2 is bixbyite In₂O₃(001) over amorphous Al₂O₃. Added atoms follow the last. A change is an atom's binding energy with the defect, less its own in the clean stack. Places in Å count from the defect's centre, with z across the layers.", "mean_lines_of_the_clean_stack": [{"line": "O 1s", "layer": "bixbyite In₂O₃", "inner_atoms": 36, "of_which_a_hole_counts_in_the_mean": 3, "shift_eV": "the zero", "O 1s binding energy from the valence edge of bixbyite In₂O₃, eV": {"HSE06": 527.18, "r²SCAN": 527.84, "PBEsol": 528.2}, "standard_deviation_of_their_initial_state_shifts_in_PBEsol_eV": 0.05, "slope_of_the_layer's_initial_state_shifts_along_z_in_PBEsol_eV_per_nm": -0.09, "part of the line that is screening by the other layers, in the continuum model, eV": 0.02}, {"line": "O 1s", "layer": "amorphous Al₂O₃", "inner_atoms": 31, "of_which_a_hole_counts_in_the_mean": 3, "shift_eV": {"HSE06": 1.03, "r²SCAN": 1.11, "PBEsol": 1.05}, "O 1s binding energy from the valence edge of bixbyite In₂O₃, eV": {"HSE06": 528.22, "r²SCAN": 528.95, "PBEsol": 529.25}, "standard_deviation_of_their_initial_state_shifts_in_PBEsol_eV": 0.43, "slope_of_the_layer's_initial_state_shifts_along_z_in_PBEsol_eV_per_nm": -0.27, "part of the line that is screening by the other layers, in the continuum model, eV": -0.06}], "the_same_atoms_in_the_clean_stack": [{"atom": "O82", "place": "4.7 Å into the bixbyite In₂O₃ from interface 1", "bonds_angstrom": {"In38": 2.141, "In28": 2.201, "In36": 2.214, "In31": 2.226}, "iao_charge": -0.82, "O 1s shift, eV": {"HSE06": -0.02, "r²SCAN": -0.02, "PBEsol": -0.02}, "parts_of_PBEsol's_shift_eV": {"initial_state": -0.02, "final_state": 0.0}}, {"atom": "O67", "place": "5.2 Å into the bixbyite In₂O₃ from interface 1", "bonds_angstrom": {"In30": 2.124, "In33": 2.163, "In31": 2.217, "In38": 2.219}, "iao_charge": -0.81, "O 1s shift, eV": {"HSE06": 0.04, "r²SCAN": 0.04, "PBEsol": 0.04}, "parts_of_PBEsol's_shift_eV": {"initial_state": 0.01, "final_state": 0.03}}], "with_the_defect": [{"charge": "+1", "net_spin_moment_mu_B": 5, "hirshfeld_spins_in_dft's_HSE06": {"O67": 0.11, "O69": 0.12, "O98": 0.13, "O103": 0.12, "Fe231": 4.23}, "Fermi levels at which our DFT code's HSE06 has it lowest of the charges that stayed at the defect, in eV over the valence edge of bixbyite In₂O₃ where that layer comes nearest, in a gap of 2.6 eV": [0.0, 2.6], "place": "3.8 Å into the bixbyite In₂O₃ from interface 1", "new_bonds_angstrom": {"O67–Fe231": 2.07, "O69–Fe231": 2.02, "O82–Fe231": 2.18, "O82–H232": 0.98, "O87–Fe231": 2.14, "O98–Fe231": 2.01, "O103–Fe231": 2.04}, "broken_bonds_angstrom": {"In31–O82": 2.62}, "atoms_with_a_hole": [{"atom": "Fe231", "which": "added", "place": "3.7 Å into the bixbyite In₂O₃ from interface 1", "bonds_angstrom": {"O98": 2.008, "O69": 2.022, "O103": 2.037, "O67": 2.073, "O87": 2.137, "O82": 2.178}, "iao_charge": 1.85}, {"atom": "O82", "which": "bonded to the added H and Fe", "place": "4.5 Å into the bixbyite In₂O₃ from interface 1", "bonds_angstrom": {"H232": 0.978, "Fe231": 2.178, "In28": 2.317, "In36": 2.369}, "iao_charge": -0.83, "O 1s shift, eV": {"HSE06": 1.97, "r²SCAN": 1.91}, "change_eV": {"HSE06": 1.99, "r²SCAN": 1.93}}, {"atom": "O67", "which": "bonded to the added Fe", "place": "5.1 Å into the bixbyite In₂O₃ from interface 1", "bonds_angstrom": {"Fe231": 2.073, "In30": 2.164, "In31": 2.182, "In33": 2.201}, "iao_charge": -0.88, "O 1s shift, eV": {"HSE06": 0.54, "r²SCAN": 0.48}, "change_eV": {"HSE06": 0.5, "r²SCAN": 0.44}}], "near_atoms_angstrom": {"H232": [-0.12, 1.09, -0.11], "Fe231": [0.12, -1.09, 0.11], "O82": [-0.77, 0.71, -0.73], "O87": [1.09, 0.57, 1.03], "O98": [-1.39, -1.62, 1.32], "O69": [1.58, -1.63, -1.19], "O67": [-1.07, -2.01, -1.32], "O103": [1.24, -2.14, 1.45], "In46": [0.34, 1.92, 2.56], "In36": [-2.55, 2.05, 0.05], "In28": [-0.24, 2.05, -2.54], "In39": [2.65, 2.03, 0.05], "O101": [-1.12, 2.96, 1.37], "O66": [1.27, 2.97, -1.35], "In33": [-2.44, -3.06, 0.04], "O72": [-1.5, 3.39, -1.32], "O100": [1.62, 3.36, 1.41], "In37": [2.61, -3.12, 0.09], "In40": [0.06, 4.21, 0.07]}, "PBEsol's initial-state changes of the near atoms' lines, with no hole, eV": {"O82 1s": 1.12, "O87 1s": 0.36, "O98 1s": 0.4, "O69 1s": 0.37, "O67 1s": 0.54, "O103 1s": 0.42, "In46 3d": 0.28, "In36 3d": 0.43, "In28 3d": 0.38, "In39 3d": 0.32, "O101 1s": 0.29, "O66 1s": 0.34, "In33 3d": 0.33, "O72 1s": 0.35, "O100 1s": 0.29, "In37 3d": 0.25, "In40 3d": 0.29}}], "agreement_of_the_functionals_on_the_changes": {"margin": 0.1, "r²SCAN against HSE06": {"on_each_atom's_sign": {"agree": 2, "disagree": 0}, "on_each_pair's_order": {"agree": 1, "disagree": 0}, "mean_difference": -0.06, "mean_absolute_difference_as_percent_of_the_mean_size": 4.8, "mean_absolute_difference_in_changes_between_atoms_as_percent_of_their_mean_size": 0.0}}, "median minutes for one hole on 32 CPUs, with each functional starting from the last one's orbitals": {"PBEsol": 3.9, "r²SCAN": 5.6, "HSE06": 26.2}, "run_times": ["single points of the ground state in VASP, in PBEsol, then r²SCAN, then HSE06, 2 runs (230 to 231 atoms): 2,770 to 6,218 s each on 32 vCPUs (AMD EPYC).", "single points with a core hole in VASP, in PBEsol, then r²SCAN, then HSE06, 10 runs (230 to 231 atoms): 1,158 to 4,292 s each on 32 vCPUs (AMD EPYC, Intel Xeon).", "single points with a core hole in VASP, in PBEsol, then r²SCAN (231 atoms): 3,377 s on 32 vCPUs (AMD EPYC)."]}